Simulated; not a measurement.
{"formula": "BiIn2GaS6", "space_group": "C2/c", "property": "effective masses", "method": {"name": "r²SCAN+rVV10 without spin–orbit coupling or phonons, as the bare bands' conductivity masses, averaged over each edge's carriers at 300 K", "program": "The DFT code and BoltzTraP2 26.3.1", "known_error": "Without spin–orbit coupling, masses in compounds of Tl, Pb, Bi, Po or At can be far off, and in our tests on two lead chalcogenides were about four times the measured ones or more."}, "notes": ["A carrier's mass is the harmonic mean over directions.", "The distance to the next band is the least at one k-point, among the states within 0.1 eV of the edge.", "Spin–orbit coupling on its heavy atoms can change the masses markedly.", "Coordinates of k are in the reciprocal axes of the conventional cell.", "The remaining notes are on the crystal's structure and ground state.", "Without spin–orbit coupling, the gap in r²SCAN+rVV10 of a compound of Pb, Bi or Po can be far wider than the real one, as it is in PbTe and Bi₂Te₃.", "With spin–orbit coupling a gap in r²SCAN+rVV10 is usually too narrow, so it needn't be nearer the real one than the gap without."], "caution": "Some of these results are doubtful; see the notes after them.", "structure": {"cell": {"a": 12, "b": 13.015, "c": 6.919, "beta": 112.36}, "sites": [["Bi", "4e", 0, 0.0993, 0.25], ["In", "8f", 0.1201, 0.4141, 0.1547], ["Ga", "4e", 0, 0.8226, 0.25], ["S", "8f", 0.1197, 0.4108, 0.5166], ["S", "8f", 0.1295, 0.2307, 0.0681], ["S", "8f", 0.1307, 0.0661, 0.6771]], "relaxed_in": "r²SCAN+rVV10", "starting_structure": "a calculated one from the Alexandria database"}, "values": {"electron_mass_mₑ": 0.55, "electron_masses_by_direction_mₑ": {"at 5° from c": 0.39, "along b": 0.4, "at 5° from the normal to the bc plane": 2.4}, "electron_density_of_states_mass_mₑ": 0.86, "effective_density_of_conduction_states_at_300_K_per_cm3": 2e+19, "conduction_bottom_at": "Γ", "distance_to_the_next_conduction_band_eV": 0.48, "hole_mass_mₑ": 1.4, "hole_masses_by_direction_mₑ": {"at 6° from a": 0.86, "at 6° from the normal to the ab plane": 2.0, "along b": 2.1}, "hole_density_of_states_mass_mₑ": 2.3, "effective_density_of_valence_states_at_300_K_per_cm3": 8.8e+19, "valence_top_at": "near k = (1.05, 0, −0.44)", "distance_to_the_next_valence_band_eV": 0.0}, "ground_state": {"method": "r²SCAN+rVV10", "program": "dft", "energy_above_hull_meV_per_atom": 92, "magnetic_order": "none"}, "notes_on_the_results": {"notes": ["With spin–orbit coupling the conduction bottom is at a point near k = (0.17, 0, 0), so the electrons' masses may differ from these.", "The remaining notes are on the crystal's structure and ground state.", "The crystal lies 92 meV per atom above another structure of this formula, one from the Materials Project in space group P2_1/m."]}, "run_times": {"this_property": ["r²SCAN+rVV10 single point with band energies, 6 runs (20 atoms, 24 k-points): from 10 s (bands at 39 k-points) to 43 s (bands at 320 k-points) on 16 vCPUs (AMD EPYC), summing to 2.7 min.", "r²SCAN+rVV10 single point with band energies (20 atoms, 24 k-points, bands at 2 k-points): 14 s on 4 vCPUs (AMD EPYC).", "BoltzTraP2, band interpolation and Boltzmann transport (20 atoms, 4 bands, 570 irreducible k-points): 15 s on 4 vCPUs (Intel Xeon).", "Together these used 45 vCPU-minutes."]}}